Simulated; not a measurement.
{"formula": "Zr3Sn", "space_group": "Cmcm", "property": "plasma frequency and Fermi velocity", "method": {"name": "r²SCAN", "program": "The DFT code and BoltzTraP2 26.3.1", "known_error": "In our tests on 28 metals, its plasma frequencies missed the measured ones by 13% in the median and were mostly too high, most of all in the magnets Fe and FeSn, at 1.7 and 2.6 times the measured."}, "notes": ["BoltzTraP2 interpolated the bands from 483 irreducible k-points. The sums over the Fermi surface are at 300 K, without spin–orbit coupling. The plasma frequency is Drude's, unscreened. All electrons are taken to have one mean free path λ, which isn't calculated. Correlations that make electrons heavier are left out."], "structure": {"cell": {"a": 6.71, "b": 10.292, "c": 5.178}, "sites": [["Zr", "4c", 0, 0.1311, 0.25], ["Zr", "8g", 0.2269, 0.4032, 0.25], ["Sn", "4c", 0, 0.6693, 0.25]], "relaxed_in": "r²SCAN", "starting_structure": "a calculated one from the Open Quantum Materials Database"}, "values": {"plasma_frequency_eV": 2.81, "rms_fermi_velocity_1e5_m_per_s": 3.17, "resistivity_times_mean_free_path_1e-16_ohm_m2": 21.4, "lowest_plasma_frequency_eV": 2.52, "highest_plasma_frequency_eV": 2.99, "resistivity_times_mean_free_path_along_best_axis_1e-16_ohm_m2": 19.4, "resistivity_times_mean_free_path_along_worst_axis_1e-16_ohm_m2": 25.8}, "ground_state": {"method": "r²SCAN", "program": "dft", "energy_above_hull_meV_per_atom": 25, "magnetic_order": "none"}, "notes_on_the_results": {"notes": ["The plasma frequency is 2.99 eV along a, 2.90 along b and 2.52 along c, with a root mean square of 2.81. On their own k-mesh, these sums have 0.67 states per eV and atom at the Fermi level.", "The resistivity times λ is 19.4 × 10⁻¹⁶ Ω m² along a, 19.9 along b and 25.8 along c, with a harmonic mean of 21.4."]}, "run_times": {"this_property": ["r²SCAN single point with band energies (8 atoms, 240 k-points, bands at 80 k-points): 29 s on 4 vCPUs (Intel Xeon).", "r²SCAN single point with band energies, 4 runs (8 atoms, 240 k-points): from 8 s (bands at 218 k-points) to 12 s (bands at 483 k-points) on 16 vCPUs (AMD EPYC), summing to 38 s.", "BoltzTraP2, band interpolation and Boltzmann transport, 3 runs (8 atoms): from 2 s (6 bands, 80 irreducible k-points) to 4 s (8 bands, 483 irreducible k-points) on 4 vCPUs (AMD EPYC), summing to 10 s.", "Together these used 13 vCPU-minutes."]}}